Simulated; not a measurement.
{"formula": "Bi2NiMnO6", "space_group": "R3", "property": "band gap and magnetic moments under pressure", "method": {"name": "r²SCAN+U (U = 2.4 eV on Ni and 1.7 eV on Mn), from cells of slightly less and more volume with the shape and atoms relaxed, at 0 K", "program": "dft", "known_error": "In our tests of r²SCAN on nine mostly stiff crystals without moments, the gap's dE/d ln V was on average 1.0 eV from the measured one and its dE/dP 7 meV per GPa, though a soft crystal's error per GPa can be many times that, and those tests say nothing of a magnet's slopes."}, "notes": ["The slopes leave out spin–orbit coupling, which can change them.", "The remaining notes are on the crystal's structure and ground state.", "In our tests on oxides, the gap in r²SCAN with a U missed measured ones by 0.5 eV on average, and was about as often too wide as too narrow.", "r²SCAN+U can choose the wrong magnetic order, or give one to a crystal that really has none."], "caution": "The crystal's structure or ground state is in some doubt; see the notes after the results.", "structure": {"cell": {"a": 5.507, "c": 13.533}, "sites": [["Bi", "3a", 0, 0, 0], ["Bi", "3a", 0, 0, 0.4987], ["Ni", "3a", 0, 0, 0.2246], ["Mn", "3a", 0, 0, 0.7196], ["O", "9b", 0.1052, 0.336, 0.7921], ["O", "9b", 0.1132, 0.7511, 0.2964]], "relaxed_in": "r²SCAN+U (U = 2.4 eV on Ni and 1.7 eV on Mn)", "starting_structure": "a calculated one from the Open Quantum Materials Database"}, "values": {"gap_slope_with_pressure_meV_per_GPa": 21.7, "gap_slope_with_log_volume_eV": -2.68, "least_direct_gap_slope_with_log_volume_eV": -2.8, "log_moment_slope_with_log_volume": 0.24, "hydrostatic_bulk_modulus_GPa": 123}, "ground_state": {"method": "r²SCAN+U", "program": "dft", "energy_above_hull_meV_per_atom": 17, "band_gap_eV": 1.31, "band_gap_with_spin_orbit_eV": 1.25, "magnetic_order": "ferromagnetic"}, "notes_on_the_results": {"notes": ["With 2% less and more volume (steps of 0.02 in ln V), and the shape and atoms relaxed, in the same magnetic order, the pressure changes by +2.61 and −2.32 GPa, which is a bulk modulus of 123 GPa. Each 1% of volume changes a by 0.23% and c by 0.54%.", "The r²SCAN+U gap changes by +55 meV when squeezed and by −52 meV when stretched, so dE/d ln V is −2.68 eV and dE/dP is 21.7 meV per GPa.", "The least direct gap changes by +57 meV when squeezed and by −55 meV when stretched, so its dE/d ln V is −2.80 eV and its dE/dP is 22.7 meV per GPa.", "The integral of the spin density's size, which is 0.54 μB per atom, changes by −0.47% when squeezed and by +0.48% when stretched, so d ln m/d ln V is 0.24. The net moment doesn't change.", "The remaining notes are on the crystal's structure and ground state.", "The gap depends on the magnetic order: on the k-points of the final runs in r²SCAN+U, an order with opposed spins at +17.9 meV per Ni or Mn atom has a gap about 0.3 eV wider than the given order's."]}, "run_times": {"this_property": ["r²SCAN+U relaxation in a fixed cell, 5 runs (10 atoms, 7×7×7 k-mesh, spin-polarised): from 15 s (3 steps) to 32 s (6 steps) on 16 vCPUs (AMD EPYC), summing to 1.9 min.", "r²SCAN+U single point with band energies, 3 runs (10 atoms, 7×7×7 k-mesh, bands at 51 k-points, spin-polarised): 9 to 18 s each on 16 vCPUs, summing to 45 s.", "Together these used 42 vCPU-minutes."]}}